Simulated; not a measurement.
{"formula": "LaRh2Sn", "space_group": "Pmmn", "property": "orbital make-up of the electronic states", "method": {"name": "r²SCAN, with Löwdin's projections of the states", "program": "our DFT code", "known_error": "In our tests on 61 crystals, our DFT code and VASP agreed within 0.05 eV on a centre and 1 point on a share nine times in ten, but another choice of orbitals often changes a share by 10 to 60% of itself, and typically moves a centre by 0.1 eV, or by 0.3 for an early metal's d and 0.7 for a metal's p."}, "notes": ["Our DFT code projects the states on free atoms' orbitals, made orthogonal by Löwdin's method, and our own script averages over energy, so counts and shares are approximate.", "A shell's centre is the mean energy of the middle 80% of its filled states, over all its element's atoms, and its marks are the means around their 10% and 90% points. Its count includes its share of the bonds, so a formally empty shell has one too.", "Energies are from the Fermi level, and states are counted down to −12 eV, or −17 for La 5d, Sn 5s and Sn 5p. A shell may have gaps between its marks, so its centre is a mean and needn't be a level. Weight in a distant band can pull a mark far out, and the centre too.", "Densities of states are of both spins, and are converged to about 5%, except beside narrow peaks and in dips. Those at the Fermi level are averaged over about 0.1 eV, so beside a steep edge they take in its tail.", "The rest of the states lies in shells that aren't named, such as most elements' outer s, or in no orbital, as between the atoms. Most metals' empty p shells aren't projected on, so their neighbours' counts and shares take in part of that weight.", "The d shell of La is wide enough to take in part of the neighbours' states, so its weight in the filled states and at the Fermi level can be too high.", "The f shell of La is empty in the free atom, so its count is mixed in from other states, and its weight in the filled states and at the Fermi level depends much on the projection.", "These states are calculated without spin–orbit coupling, which would split Sn 5p."], "structure": {"origin_choice": 2, "cell": {"a": 4.534, "b": 6.851, "c": 5.578}, "sites": [["La", "2a", 0.25, 0.25, 0.1769], ["Rh", "4e", 0.25, 0.0461, 0.6502], ["Sn", "2b", 0.25, 0.75, 0.3259]], "relaxed_in": "r²SCAN", "starting_structure": "a calculated one from the Alexandria database"}, "values": {"filled_shells": {"La 5d": {"electrons_per_atom": 1.9, "centre_eV": -2.41, "lower_mark_eV": -5.7, "upper_mark_eV": -0.6}, "La 4f": {"electrons_per_atom": 0.2, "centre_eV": -1.66, "lower_mark_eV": -3.5, "upper_mark_eV": -0.4}, "Rh 4d": {"electrons_per_atom": 8.5, "centre_eV": -2.07, "lower_mark_eV": -3.8, "upper_mark_eV": -0.8}, "Sn 5s": {"electrons_per_atom": 1.3, "centre_eV": -8.03, "lower_mark_eV": -8.6, "upper_mark_eV": -4.4}, "Sn 5p": {"electrons_per_atom": 2.7, "centre_eV": -3.02, "lower_mark_eV": -4.7, "upper_mark_eV": -0.5}}, "states_at_the_fermi_level_per_eV_per_atom": 0.5, "mean_states_per_eV_per_atom_in_ranges_from_the_fermi_level": {"−1.5 to 0 eV": 1.3, "−0.3 to 0 eV": 0.71, "0 to 0.3 eV": 0.32, "0 to 1.5 eV": 0.58}, "shares_at_the_fermi_level_percent": {"Rh 4d": 48, "Sn 5p": 23, "La 5d": 16, "La 4f": 3, "Sn 5s": 1, "the rest": 9}, "states_at_the_fermi_level_per_eV_per_atom_of_its_element": {"La 5d": 0.31, "La 4f": 0.051, "Rh 4d": 0.48, "Sn 5s": 0.019, "Sn 5p": 0.47}}, "ground_state": {"method": "r²SCAN", "program": "our DFT code", "energy_above_hull_meV_per_atom": 50, "magnetic_order": "none"}, "notes_on_the_results": {"notes": ["Within 1.5 eV of the Fermi level the density of states, per eV and atom and averaged over about 0.1 eV, is highest (2.56) at −1.05 eV. It stays above half of that from −1.38 to −0.73 eV. Within 1.5 eV of the Fermi level it is lowest (0.30) at +0.15 eV.", "The remaining notes are on the crystal's structure and ground state.", "Another structure of this formula, one from Alexandria in space group P6_3/mmc, lies 11 meV per atom below the crystal."]}, "run_times": {"this_property": ["Our DFT code, r²SCAN single point with density of states (8 atoms, 280 k-points, 1,800-point k-mesh for the density of states): 42 s on 16 vCPUs (Intel Xeon)."]}}